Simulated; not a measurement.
{"formula": "MgPd8In2", "space_group": "C2/m", "property": "optical response and colour of a metal", "method": {"name": "r²SCAN", "program": "dft", "known_error": "In our tests on 21 metals, its reflectance near 633 nm missed the measured one by 4 percentage points in the median, but by 19 to 28 in copper, TiN and AuAl₂, and in an earlier test by 38 in VN."}, "notes": ["The spectrum is that of independent particles, without local fields or spin–orbit coupling. The free electrons' damping isn't calculated, but taken as 0.1 eV. The transitions between bands are smeared by 0.1 eV, and their lifetimes, which would smooth peaks and dips, are left out.", "A reflectance is a flat surface's at normal incidence, and the colour is that of its mirror reflection in daylight. They and ε are means over polarisations. The film is free-standing and has that mean ε, and the sunlight is AM1.5G. The sphere is far smaller than the wavelength, and a value for a range is a mean over photon energy.", "The lowest plasmon is taken as the first energy at which ε₁ rises through zero with an ε₂ under 2, or under 5 if that zero is sharp."], "structure": {"cell": {"a": 14.108, "b": 4.099, "c": 6.331, "beta": 107.13}, "sites": [["Mg", "2a", 0, 0, 0], ["Pd", "4i", 0.0937, 0, 0.4553], ["Pd", "4i", 0.1754, 0, 0.9122], ["Pd", "4i", 0.3595, 0, 0.811], ["Pd", "4i", 0.461, 0, 0.2739], ["In", "4i", 0.2789, 0, 0.3419]], "relaxed_in": "r²SCAN", "starting_structure": "a calculated one from the Alexandria database"}, "values": {"unscreened_plasma_energy_of_free_electrons_eV": 4.56, "least_unscreened_plasma_energy_over_polarisations_eV": 4.17, "polarisation_of_plasmon_and_onset": "in the direction in which the crystal conducts best", "lowest_plasmon_eV": null, "interband_onset_eV": null, "reflectance_percent": {"450 nm": 54, "550 nm": 58, "633 nm": 61, "650 nm": 62}, "permittivity_at_633_nm": {"ε1": -7.4, "ε2": 18}, "interband_ε2": {"0.5 eV": 83, "0.75 eV": 41, "1 eV": 34, "1.25 eV": 27, "1.5 eV": 23, "2 eV": 17, "3 eV": 10, "5 eV": 5.7}, "plasmonic_quality_−ε1/ε2_at_633_nm": 0.42, "colour_CIELAB": {"L*": 81, "a*": 1, "b*": 4, "C*": 4}, "sunlight_absorbed_by_an_opaque_piece_percent": 36, "daylight_through_a_10_nm_film_percent": 28, "width_of_hyperbolic_range_eV": 0.0, "absorption_of_a_small_sphere_in_water_um2_per_um3": {"400 to 700 nm": 20, "700 to 1350 nm": 5.2}, "mean_interband_ε2_from_800_to_2500_nm": 37}, "ground_state": {"method": "r²SCAN", "program": "dft", "energy_above_hull_meV_per_atom": 46, "magnetic_order": "none"}, "notes_on_the_results": {"notes": ["The free electrons' plasma energy is 4.56 eV (5.1 at 5° from a, 4.4 nearly perpendicular to the ab plane and 4.2 along b). The plasmon is given for light polarised in the direction in which the crystal conducts best. That polarisation's ε₁ first rises through zero at 6.67 eV, but with an ε₂ of 3.6 that is too damped to count as a plasmon. With such a loss a zero counts only if its width is under a fifth of its energy, and this one's width is more than that energy. That polarisation has no plasmon up to 24 eV.", "For light polarised in the direction in which the crystal conducts best, the ε₂ of the transitions between bands is already over 1 at 0.3 eV, the lowest energy that is looked at, so no onset is given.", "At 633 nm, depending on the polarisation, the reflectance runs from 59 to 62%, a contrast of 3 points.", "The absorption of a small sphere of it in water has no strong, clear peak between 0.5 and 5 eV, but rises to 79 μm² per μm³ by 5 eV. The sphere's plasmon needs ε₁ near −3.5 and a small ε₂.", "From 7.14 eV to 7.60 eV, ε₁ is negative for one polarisation and positive for another, and that is the widest of several such stretches. But to count as hyperbolic it has to be larger in size than ε₂ in both, and no such range is 0.05 eV wide. Within that stretch it comes nearest at 7.32 eV, where ε is −0.07 + 3.4i at 31° from c and 0.30 + 3.3i at 48° from a."]}, "run_times": {"this_property": ["r²SCAN single point with independent-particle optics (11 atoms, 384 k-points, 185 bands, k·p interpolation between the k-points): 84 s on 16 vCPUs (AMD EPYC)."]}}